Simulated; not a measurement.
{"formula": "C20H12MnN2O4", "space_group": "C2/c", "property": "lattice thermal conductivity", "of": {"temperature_K": 600}, "method": {"name": "the phonons' Boltzmann equation with three-phonon, four-phonon and isotope scattering but none by spins, and wave-like tunnelling between branches, on forces from r²SCAN+rVV10", "program": "The DFT code, phono3py 4.13 and FourPhonon 1.3, with our own scripts for the force constants", "known_error": "In our tests near 300 K, some in PBEsol, crystals that were too anharmonic for this method or had imaginary modes came out at 0.3 to 4 times the measured value."}, "notes": ["The forces are those of the antiferromagnetic state that was calculated, at 0 K. Heat that the spins carry is left out, and so is their scattering of phonons. That scattering would lower the lattice's part, above all where the spins are disordered. In our test at 300 K, MnF₂, MnO and MnTe, and NiO and Fe₂O₃ with a U, came out at 0.7 to 1.4 times their measured conductivities, but Cr₂O₃ at 3.4 times.", "An element's sites are numbered in the order in which the structure lists them.", "Wavevectors q are in the reciprocal axes of the conventional cell.", "The remaining notes are on the crystal's structure and ground state.", "Without a U, the gap in r²SCAN+rVV10 of a compound with moments on an open d shell can be several times too narrow.", "r²SCAN+rVV10 can choose the wrong magnetic order, or give one to a crystal that really has none."], "caution": "Some of these results are doubtful; see the notes after them.", "structure": {"cell": {"a": 17.295, "b": 10.152, "c": 9.158, "beta": 96.09}, "sites": [["N", "8f", 0.057, 0.2344, 0.3645], ["H", "8f", 0.0571, 0.3132, 0.8402], ["H", "8f", 0.1335, 0.1393, 0.515], ["H", "8f", 0.1566, 0.4398, 1.0037], ["H", "8f", 0.1833, 0.1549, 0.7709], ["H", "8f", 0.2037, 0.3432, 0.6041], ["H", "8f", 0.1937, 0.2115, 0.2335], ["Mn", "4e", 0, 0.0491, 0.25], ["C", "8f", 0.0317, 0.3515, 0.3076], ["C", "8f", 0.0317, 0.4059, 0.8006], ["C", "8f", 0.0646, 0.4733, 0.3574], ["C", "8f", 0.1084, 0.0996, 1.0057], ["C", "8f", 0.1163, 0.2344, 0.4687], ["C", "8f", 0.129, 0.4691, 0.4646], ["C", "8f", 0.155, 0.3493, 0.5198], ["C", "8f", 0.182, 0.1765, 1.0025], ["C", "8f", 0.2131, 0.1978, 0.8698], ["C", "8f", 0.2195, 0.2288, 0.1323], ["O", "8f", 0.0652, 0.0876, 0.8869], ["O", "8f", 0.0959, 0.0519, 0.1283]], "relaxed_in": "r²SCAN+rVV10", "starting_structure": "a measured one from the Crystallography Open Database"}, "values": {"conductivity_W_per_m_K": null}, "ground_state": {"method": "r²SCAN+rVV10", "program": "dft", "energy_above_hull_meV_per_atom": 189, "magnetic_order": "antiferromagnetic"}, "notes_on_the_results": {"notes": ["The conductivity isn't settled, since the calculation gives its phonons a mean width of 22.6% of their frequencies, counting none as over 100%, which is too wide for the method, whose limit is 8%. That width may be the method's error, since the crystal has stiff bonds, with phonons up to 3199 cm⁻¹, and where such bonds swing, as in a molecular ion, this method can overstate four-phonon scattering. Without four-phonon scattering, whose calculated rates are unsure once they are so high, the mean width would be 4.6%. The fitted force constants give no imaginary phonon.", "The solution itself came to 1.75 W/(m K), as a mean over directions. That and the figures below may be far off, and count as no values. In our tests, crystals that were too anharmonic mostly came out at 0.4 to 0.9 times their measured conductivities, but CuI at 4 times. The force constants were fitted to the forces in 70 randomly displaced supercells, with Born charges found by perturbation theory with PBEsol+U, on the crystal as relaxed in that, with a U of 3.9 eV on Mn.", "By direction, the solution came to 1.60 W/(m K) along a, 1.85 along b and 1.63 along c, and its principal values are 0.84, 1.85 and 2.57. The lowest lies 41° from a.", "The heat capacity is 2.59 MJ/(m³ K). In displacements as large as classical thermal motion's, the cubic forces are 16% of the harmonic ones. The strongest bonds set that figure, which says little of a loosely held atom. Over all the modes, most of which carry little heat, the phonons' widths are on average 22.6% of their frequencies, and would be 4.6% without four-phonon scattering. Four-phonon collisions make 37% of the scattering of those that carry the heat.", "Half of the heat is carried by phonons below 61 cm⁻¹, and nine tenths below 367, in a spectrum that reaches 3199 and whose widest gap runs from 1645 to 3166. Half is carried by free paths of over 0.52 nm, in modes that hold 1.7% of the heat capacity. Half is carried by phonons that are faster than 1.8 km/s, and half by those that live longer than 0.42 ps. These medians follow whichever modes still carry the heat, so more scattering can raise them. Those figures are of the mean over directions. In the worst one, half of the heat is carried by modes that hold 1.1% of the heat capacity, and the carriers' velocities have a median component that way of 1.5 km/s, and their lifetimes a median of 0.28 ps. In the best, those are 0.39%, 1.4 km/s and 0.63 ps.", "By frequency, in steps of 100 cm⁻¹ from zero, the shares of the heat are 62, 11, 13, 4, 1, 3 and 1%, with 5% above 700. By branch, counted from the lowest at each wavevector, the first 6 carry 12, 16, 10, 3, 5 and 3%, and the other 228 together 52%.", "These are the 8 modes with the largest shares of the heat on this mesh of 90 wavevectors, each with its number of equivalent wavevectors, its frequency, speed and lifetime, and their joint share: branch 2 at q = (1/3, 0, 0), ×2, 20 cm⁻¹, 2.8 km/s, 4.8 ps, 6.7%; branch 3 at q = (0, 0, 1/5), ×2, 28 cm⁻¹, 3.2 km/s, 2.2 ps, 5.0%; branch 2 at q = (0, 0, 1/5), ×2, 19 cm⁻¹, 2.5 km/s, 2.1 ps, 3.0%; branch 1 at q = (1/3, 0, −1/5), ×2, 16 cm⁻¹, 2.4 km/s, 2.2 ps, 2.6%; branch 3 at q = (1/3, 0, 0), ×2, 28 cm⁻¹, 3.1 km/s, 1.4 ps, 2.4%; branch 5 at q = (0, 1/3, 0), ×2, 50 cm⁻¹, 3.1 km/s, 0.62 ps, 2.2%; branch 1 at q = (1/3, 0, 0), ×2, 16 cm⁻¹, 2.3 km/s, 1.9 ps, 1.9%; branch 1 at q = (1/3, 1/3, 0), ×4, 20 cm⁻¹, 1.8 km/s, 1.1 ps, 1.9%. The modes nearest Γ also stand for the longer waves that the mesh misses, so their shares, and those of the lowest frequencies, depend on the mesh. The four-phonon rates are sampled at random, so the lifetime and share of a mode that is scattered mostly that way can be far off.", "It would be 6% higher without four-phonon scattering, the same with one isotope of each element, and the same by relaxation times, which treat every collision as resisting the flow. Tunnelling between modes gives 95% of it, or 1.7 W/(m K), which is left out of the shares of the heat above. In grains of 100 nm, whose walls scatter every phonon, it is 1.75 W/(m K), or 100% as much. That includes 1.7 W/(m K) of tunnelling, which was calculated again with the walls' scattering added to the modes' widths. Of the heat in those grains, tunnelling aside, half is carried below 61 cm⁻¹ and nine tenths below 369, and the lowest three branches carry 37%. With tunnelling, the conductivity within such a grain is 1.59 W/(m K) along a, 1.85 along b and 1.63 along c. Tunnelling isn't calculated again for the mean values without four-phonon scattering and with one isotope of each element, but is held at 1.7 W/(m K).", "By the fitted force constants, the lowest optical mode at Γ is 43 cm⁻¹, with 82% of its kinetic energy on C (19% on C2 and 14% on C6); and the lowest mode of the waves that double the cell, at q = (1, 0, 1/2), is 18 cm⁻¹, with 61% of its kinetic energy on C (10% on C5 and 10% on C2), 14% on O and 10% on Mn. Under 40 cm⁻¹ the fit can be off by tens of cm⁻¹, and can hide a weak instability. A mode can be low because its atoms are heavy, so these shares needn't show which atom is held most loosely.", "At 600 K its phonons are strongly damped. Heat then also shifts their frequencies, which is left out, and can change the value by a third or more. The widths and the four-phonon share may be too high, and the conductivity too low, since the crystal has stiff bonds, with phonons up to 3199 cm⁻¹, and where such bonds swing, as in a molecular ion, this method can overstate four-phonon scattering. Hydrogen's zero-point motion is large, and its effect on the force constants is left out. In our test, r²SCAN gave LiH 1.5 times its measured conductivity, and NaH 3 times a pressed pellet's.", "In its harmonic spectrum, by frozen waves, a mode at Γ or on the zone's boundary is too soft, beside the calculation's noise, to be sure of its frequency or that it's real.", "The remaining notes are on the crystal's structure and ground state.", "Its volume ends 6% smaller than in the measured structure from which it began."]}, "run_times": {"this_property": ["Drawing of randomly displaced supercells: 28 s on 4 vCPUs (Intel Xeon).", "r²SCAN+rVV10 single point, 74 runs (spin-polarised): from 26 s (234 atoms, 4 k-points) to 7.7 min (390 atoms, 12 k-points) on 16 vCPUs, summing to 1.9 h.", "PBEsol+U single point, 2 runs (78 atoms, spin-polarised): 13 s (18 k-points) and 30 s (50 k-points) on 16 vCPUs (AMD EPYC).", "PBEsol+U relaxation (78 atoms, 18 k-points, spin-polarised, 11 steps): 82 s on 16 vCPUs (Intel Xeon).", "PBEsol+U single point with band energies, 2 runs (78 atoms, 50 k-points, spin-polarised): 37 s (bands at 15 k-points) and 59 s (bands at 51 k-points) on 16 vCPUs (AMD EPYC).", "PBEsol+U DFPT permittivity and Born charges with their ground state (78 atoms, 24 k-points, further k-points of its own for the field's response, spin-polarised): 1.7 min on 16 vCPUs (AMD EPYC).", "phono3py and FourPhonon, phonon Boltzmann transport with three-phonon scattering and randomly sampled four-phonon processes, after a fit of force constants to given forces (78 atoms, 90 three-phonon q-points): 86 min on 16 vCPUs (AMD EPYC).", "Together these used 55 vCPU-hours."]}}